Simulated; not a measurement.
{"reaction": "HfCp2(NMe2)2 → HfCp2(NMe2) + NMe2", "what": "Loss of NMe2 from bis(cyclopentadienyl)bis(dimethylamido)hafnium as a radical, in the gas", "ligands": {"Cp": "cyclopentadienyl", "NMe2": "dimethylamido"}, "about": "Each species is calculated as one uncharged molecule in vacuum, in its lowest form found, whatever its form in a real solid, liquid or vapour. Molecules are chosen to fill series, and some have never been made.", "series": ["Loss of NMe2 from MCp2(NMe2)2 as a radical, in the gas", "Loss of X from HfCp2X2 as a radical, in the gas", "Loss of NMe2 from Hf(NMe2)2Z2 as a radical, in the gas", "Loss of NMe2 from Hf(NMe2)ₙCp₄₋ₙ as a radical, in the gas"], "method": {"program": "The DFT code, in Gaussian basis sets, with all electrons and scalar relativity (X2C).", "structures": "Shapes, conformers and spins were searched with the learned potential OrbMol-v2. The lowest few of each spin were then relaxed in PBE0-D3(BJ), which also gave the harmonic vibrations. That used x2c-TZVPPall on C and H, and the energies' basis on other atoms.", "energies": "Single points on those structures, each with a search for lower electronic states, in x2c-TZVPPall (quadruple zeta from K on) with added diffuse functions, and with no counterpoise correction. Open shells are unrestricted, and so is a singlet where that lowers it. Each species has the spin that is lowest in ωB97M-V, which is the main method. ωB97M(2) is a double hybrid. Its second-order term can fail badly for a partly filled d shell, above all in the first row.", "thermal_terms": "An ideal gas at 1 bar, of rigid rotors with PBE0-D3(BJ)'s unscaled harmonic vibrations. The entropy of modes under about 100 cm⁻¹ is damped by Grimme's formula. Only one conformer counts, so entropies and free energies of floppy molecules are rough. All the methods share these terms, and the spin–orbit shift.", "charges_and_bond_orders": "Intrinsic charges and spin populations come from the DFT code's own form of intrinsic atomic orbitals, and bond orders are Wiberg–Mayer indices in similar orbitals.", "spin_orbit_coupling": "Its shift is that of self-consistent two-component PBE0, in a triple-zeta basis with spin–orbit core potentials on heavy atoms. A light degenerate radical has its first-order lowering instead, and a free F, Cl or Br atom has its hydride's shift plus that lowering (an atom's from the DFT code's built-in PBE atom)."}, "check_against_measurements": "This reaction counts as unchecked, as the check had too few cases like it. On 30 measured transition metals' bond enthalpies (nearly all to F, Cl or methyl, and none of them to Zr or Hf), ωB97M-V is off by a mean of 18 kJ/mol (4.8%), and passes the marks that were set beforehand.", "check_of_the_search": "Of 139 random reactions that were searched again, with 2.5 times the effort and other random starts, 0 of 263 species and 2 of 32 saddles came out over 4 kJ/mol lower. The largest fall in a barrier was 41 kJ/mol (13%). The reaction enthalpies moved by a mean of 0.1 kJ/mol (0.04%). That leaves out 1 whose repeat hadn't ended.", "products_less_reactants": {"enthalpy_at_298_K_kJ_per_mol": {"ωB97M-V": 311.3, "PBE0-D3(BJ)": 293.0, "r²SCAN-D4": 285.9, "ωB97M(2)": 318.7}, "agreement": "The 4 values agree on its sign. They span 33 kJ/mol, or 11% of ωB97M-V's.", "no_value": {"CCSD(T)": "A run failed, or lacked memory."}, "its_parts_kJ_per_mol": {"ωB97M-V electronic energy": 322.7, "spin–orbit shift": 0.1, "PBE0-D3(BJ) zero-point energy": -13.6, "heating to 298 K": 2.0}, "PBE0-D3(BJ)_entropy_at_298_K_J_per_mol_K": 201, "ωB97M-V_Gibbs_energy_at_1_bar_kJ_per_mol": {"298 K": 251, "500 K": 211, "700 K": 172}, "D3(BJ)_dispersion's_part_of_PBE0's_value_kJ_per_mol": 29.9}, "the_broken_bond_in_PBE0-D3(BJ)": {"ligand": "NMe2", "distances_Å": {"Hf–N": 2.074}, "bond_order": 0.92, "relaxed_force_constant_N_per_m": 253, "ligand's_intrinsic_charge_e": -0.33, "ligand's_Bader_charge_e": -0.6, "electronic_energy_to_part_the_unrelaxed_fragments_kJ_per_mol": 355, "their_relaxation_afterwards_kJ_per_mol": {"the rest": -49, "the ligand": -2}}, "ceilings_on_the_rate": {"method": "A rough ceiling, as no path was searched: the equilibrium constant, times the rate at which the two products would rejoin if every collision of hard spheres 5 Å across did so, and at most kT/h. A barrier to rejoining, a change of spin or the need to line up makes the real rate lower, perhaps by powers of ten. It's the forward rate alone, in the high-pressure limit, so a small molecule at a reactor's pressure can be far slower, and a surface far faster. The rates aren't checked against measurements, and an error of 10 kJ/mol changes one 8-fold at 300 °C. The methods share their entropies, whose error can be tenfold too, and isn't in the spread.", "200 °C": {"log10_of_the_rate_per_s": {"ωB97M-V": -14.1, "PBE0-D3(BJ)": -12.1, "r²SCAN-D4": -11.3, "ωB97M(2)": -14.9}, "spread_across_methods_in_powers_of_ten": 3.6, "in_ωB97M-V": {"set_by": "the products' parting", "ΔH_kJ_per_mol": 310, "log10_of_the_prefactor_of_exp(−ΔH/RT)_per_s": 20.1}}, "300 °C": {"log10_of_the_rate_per_s": {"ωB97M-V": -8.2, "PBE0-D3(BJ)": -6.5, "r²SCAN-D4": -5.8, "ωB97M(2)": -8.8}, "spread_across_methods_in_powers_of_ten": 3.0, "in_ωB97M-V": {"set_by": "the products' parting", "ΔH_kJ_per_mol": 309, "log10_of_the_prefactor_of_exp(−ΔH/RT)_per_s": 20.0}}, "400 °C": {"log10_of_the_rate_per_s": {"ωB97M-V": -4.0, "PBE0-D3(BJ)": -2.6, "r²SCAN-D4": -2.0, "ωB97M(2)": -4.6}, "spread_across_methods_in_powers_of_ten": 2.5, "in_ωB97M-V": {"set_by": "the products' parting", "ΔH_kJ_per_mol": 308, "log10_of_the_prefactor_of_exp(−ΔH/RT)_per_s": 19.9}}}, "species": [{"species": "HfCp2(NMe2)2", "name": "bis(cyclopentadienyl)bis(dimethylamido)hafnium", "formula": "C14H22HfN2", "spin": "singlet", "starts_relaxed": {"by the learned potential": 32, "by DFT, until clearly higher": 1}, "in_PBE0-D3(BJ)": {"bonds_to_the_centre": [{"ligand": "Cp", "count": 2, "binds": "by 5 of its 5 possible donor atoms", "distances_Å": {"Hf–C": [2.521, 2.528, 2.541, 2.564, 2.575]}, "sum_of_those_bonds'_orders": 1.12, "ligand's_intrinsic_charge_e": -0.33}, {"ligand": "NMe2", "count": 2, "distances_Å": {"Hf–N": 2.074}, "bond_order": 0.92, "relaxed_force_constant_N_per_m": 253, "ligand's_intrinsic_charge_e": -0.33}], "angles_degrees": {"Cp–Hf–Cp": [125], "Cp–Hf–N": [106, 111], "N–Hf–N": [94]}, "centre's_charge_e": {"intrinsic": 1.3, "Bader": 2.31}, "dipole_moment_D": 0.82, "highest_filled_level_eV": -5.22, "orbital_gap_eV": 4.89, "zero_point_energy_kJ_per_mol": 874.0, "entropy_at_298_K_J_per_mol_K": 576, "strongest_harmonic_infrared_bands_[cm⁻¹,km/mol]": [[812, 153], [823, 198], [992, 164], [2948, 508], [2975, 181]], "atoms_Å": "Hf 0.000 0.000 0.000; C 1.885 -1.507 -0.896; C 2.358 -0.191 -0.987; C 1.564 0.495 -1.941; C 0.599 -0.401 -2.423; C 0.775 -1.635 -1.756; H 2.288 -2.277 -0.257; H 3.198 0.212 -0.443; H 1.673 1.527 -2.232; H -0.169 -0.179 -3.146; H 0.179 -2.523 -1.902; C -0.080 -2.215 1.311; C 0.637 -1.274 2.080; C -0.271 -0.275 2.499; C -1.527 -0.572 1.950; C -1.406 -1.772 1.206; H 0.324 -3.105 0.856; H 1.686 -1.320 2.329; H -0.027 0.585 3.101; H -2.423 0.017 2.062; H -2.194 -2.280 0.673; C -1.727 1.700 -1.781; N -1.799 0.613 -0.831; C -3.149 0.120 -0.802; H -2.451 2.488 -1.527; H -1.962 1.375 -2.808; H -0.739 2.159 -1.788; H -3.288 -0.657 -0.054; H -3.861 0.929 -0.576; H -3.457 -0.300 -1.774; C 1.798 2.664 0.493; N 0.572 1.917 0.549; C -0.401 2.685 1.293; H 1.633 3.666 0.065; H 2.232 2.823 1.494; H 2.554 2.171 -0.113; H -1.374 2.195 1.302; H -0.091 2.855 2.337; H -0.542 3.678 0.840"}}, {"species": "HfCp2(NMe2)", "name": "bis(cyclopentadienyl)(dimethylamido)hafnium", "formula": "C12H16HfN", "spin": "doublet", "⟨S²⟩_in_ωB97M-V": 0.753, "starts_relaxed": {"by the learned potential": 32, "by DFT, until clearly higher": 1}, "in_PBE0-D3(BJ)": {"bonds_to_the_centre": [{"ligand": "Cp", "count": 2, "binds": "by 5 of its 5 possible donor atoms", "distances_Å": {"Hf–C": [2.457, 2.479, 2.492, 2.497, 2.501]}, "sum_of_those_bonds'_orders": 1.3, "ligand's_intrinsic_charge_e": -0.34}, {"ligand": "NMe2", "count": 1, "distances_Å": {"Hf–N": 2.074}, "bond_order": 0.97, "relaxed_force_constant_N_per_m": 262, "ligand's_intrinsic_charge_e": -0.31}], "angles_degrees": {"Cp–Hf–Cp": [133], "Cp–Hf–N": [114]}, "centre's_charge_e": {"intrinsic": 1.0, "Bader": 1.86}, "centre's_intrinsic_spin_population": 0.93, "dipole_moment_D": 0.41, "highest_filled_level_eV": -3.88, "orbital_gap_eV": 2.95, "zero_point_energy_kJ_per_mol": 657.7, "entropy_at_298_K_J_per_mol_K": 498, "strongest_harmonic_infrared_bands_[cm⁻¹,km/mol]": [[790, 87], [810, 147], [1003, 132], [2964, 298], [2994, 90]], "atoms_Å": "Hf 0.000 0.000 0.000; C 0.752 2.104 1.021; C 0.380 2.445 -0.302; C 1.259 1.796 -1.194; C 2.210 1.089 -0.425; C 1.905 1.282 0.935; H 0.297 2.470 1.927; H -0.456 3.067 -0.578; H 1.229 1.847 -2.271; H 3.021 0.498 -0.824; H 2.432 0.854 1.772; C -1.782 -1.521 -0.811; C -1.491 -0.606 -1.855; C -1.930 0.670 -1.429; C -2.432 0.554 -0.116; C -2.355 -0.806 0.257; H -1.567 -2.577 -0.826; H -1.090 -0.853 -2.825; H -1.858 1.582 -2.000; H -2.831 1.354 0.488; H -2.674 -1.212 1.205; C 2.239 -1.920 1.128; N 0.830 -1.663 0.921; C 0.108 -2.786 1.478; H 2.869 -1.156 0.679; H 2.529 -2.883 0.683; H 2.486 -1.981 2.199; H 0.361 -3.726 0.964; H -0.970 -2.652 1.424; H 0.364 -2.928 2.538"}}, {"species": "NMe2", "name": "dimethylaminyl radical", "formula": "C2H6N", "smiles": "C[N]C", "spin": "doublet", "⟨S²⟩_in_ωB97M-V": 0.754}], "run_times": ["search over shapes, conformers and spins, with the learned potential OrbMol-v2, 3 runs (9 to 39 atoms): 11 to 466 s each on 4 vCPUs (AMD EPYC).", "PBE0-D3(BJ) relaxations and vibrations, in the DFT code, 2 runs (30 to 39 atoms): 729 to 1,106 s each on 16 vCPUs (AMD EPYC).", "single points in four functionals, with PBE0's charges and bond orders, in the DFT code, 2 runs (30 to 39 atoms): 462 to 627 s each on 16 vCPUs (AMD EPYC).", "PBE0-D3(BJ) relaxations and vibrations, in the DFT code (9 atoms): 16 s on 4 vCPUs (AMD EPYC).", "single points in four functionals, with PBE0's charges and bond orders, in the DFT code (9 atoms): 31 s on 4 vCPUs (AMD EPYC).", "PBE0 single points without and with spin–orbit coupling, in the DFT code, 2 runs (30 to 39 atoms): 56 to 278 s each on 16 vCPUs (AMD EPYC).", "CCSD(T) in a triple-zeta basis, and MP2 in a quadruple-zeta one, in the DFT code (39 atoms): 200 s on one H200.", "CCSD(T), not tried on CPUs once it had given no value on a GPU: 2 s on 4 vCPUs (AMD EPYC).", "PBE0 single points without and with spin–orbit coupling, in the DFT code (9 atoms): 23 s on 4 vCPUs (AMD EPYC).", "CCSD(T) in a triple-zeta basis, and MP2 in a quadruple-zeta one, in the DFT code (9 atoms): 28 s on 8 vCPUs (AMD EPYC).", "PBE0-D3(BJ) single points of the two unrelaxed fragments, in the DFT code (30 atoms): 42 s on 16 vCPUs (AMD EPYC)."]}